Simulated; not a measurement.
{"formula": "Ag2MgGaF7", "space_group": "Imma", "property": "Bader charges", "method": {"name": "r²SCAN, with Bader's analysis of the density", "program": "our DFT code", "known_error": "In our tests on over 100 crystals, our DFT code's and VASP's mean charges of an element differed by 0.01 e in the median, and by about 0.3 e at most, in perchlorates, where our DFT code's match a calculation with all the electrons."}, "notes": ["Sites are numbered by element in the order of the structure's list, and are given only where an element's atoms differ by 0.05 e or more.", "A Bader charge is not an oxidation state: in a salt it's usually smaller, and in an alloy it also counts how the atoms share the space.", "Our own script averages the atoms' charges, and gives any maximum of the density on a bond between two like atoms of a non-metal or metalloid to those atoms.", "The remaining notes are on the crystal's structure and ground state.", "r²SCAN puts Cu's and Ag's filled d levels too high, so such a compound's gap is typically 1 to 2 eV too narrow, and can close."], "values": {"mean_charges_e": {"Ag": 0.81, "Mg": 1.8, "Ga": 2.21, "F": -0.8}, "charges_of_unlike_sites_e": {"F1": -0.88, "F2": -0.76, "F3": -0.81}, "mean_basin_volumes_Å3": {"Ag": 19.4, "Mg": 4.4, "Ga": 6.4, "F": 13.2}}, "structure": {"cell": {"a": 7.255, "b": 10.188, "c": 7.671}, "sites": [["Ag", "4a", 0, 0, 0], ["Ag", "4c", 0.25, 0.25, 0.25], ["Mg", "4d", 0.25, 0.25, 0.75], ["Ga", "4b", 0, 0, 0.5], ["F", "4e", 0, 0.25, 0.8454], ["F", "8h", 0, 0.0919, 0.2831], ["F", "16j", 0.1882, 0.1141, 0.5744]], "relaxed_in": "r²SCAN", "starting_structure": "a calculated one from the Materials Cloud three-dimensional crystals database, as copied in the data set Massive Atomic Diversity"}, "ground_state": {"method": "r²SCAN", "program": "our DFT code", "energy_above_hull_meV_per_atom": 0, "magnetic_order": "none"}, "run_times": {"this_property": ["Our DFT code, r²SCAN single point with Bader charges (22 atoms, 5×5×5 k-mesh): 27 s on 4 vCPUs (AMD EPYC)."]}}